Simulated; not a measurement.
{"formula": "CdInSbTe", "space_group": "R3m", "property": "Seebeck coefficient against doping and temperature", "of": {"carriers": "holes"}, "method": {"name": "Boltzmann equation at a constant relaxation time, on r²SCAN's bands with spin–orbit coupling and without rVV10", "program": "The DFT code and BoltzTraP2 26.3.1", "known_error": "In our tests on 18 doped crystals with gaps under 1 eV in r²SCAN, it missed 76 measured coefficients by 24 μV/K in the median, and nine in ten by under 100."}, "notes": ["BoltzTraP2 interpolated the bands from 149 k-points that symmetry leaves distinct, and misses further points near the edges by about 1 meV.", "The undoped values hang on the gap, and the coefficient above all on the assumption that electrons and holes have the same relaxation time. At 300 K they hold only for a perfect crystal, since a real one's defects can outnumber so few carriers.", "Each mass is that of one parabolic band with as many holes and the same conductivity or Seebeck coefficient. Those are of the holes alone, and count the undoped crystal's own among them.", "The values without an axis are for grains of all orientations side by side.", "While one sign of carrier conducts, the coefficient depends on how the relaxation time changes with energy, and not on its length. The second set of values has scattering in proportion to the density of states, which in doped crystals missed measurements by more, nearly always falling short, and sometimes had the wrong sign.", "Doping only moves the Fermi level in the static crystal's bands, which is crude at 10²¹ per cm³. Phonon drag and polarons are left out, and whether the crystal can be so doped or so heated isn't calculated.", "The remaining notes are on the crystal's structure and ground state.", "The ground state's two gaps alone don't show whether spin–orbit coupling has inverted the bands.", "Without spin–orbit coupling, a narrow gap in r²SCAN+rVV10 of a compound of Sb, Te, Hg or Tl can be too wide as well as too narrow.", "With spin–orbit coupling a gap in r²SCAN+rVV10 is usually too narrow, unless the bands are inverted, so it needn't be nearer the real one than the gap without."], "caution": "Some of these results are doubtful; see the notes after them.", "values": {"net_doping_per_cm3": [1e+18, 1e+19, 1e+20, 1e+21], "seebeck_coefficient_microvolt_per_K": {"300 K": [333, 175, 82, 24], "600 K": [337, 296, 147, 50], "900 K": [-64, 317, 197, 77]}, "seebeck_coefficient_with_scattering_by_density_of_states_microvolt_per_K": {"300 K": [224, 68, 35, 4], "600 K": [-268, 137, 66, 11], "900 K": [-202, -171, 83, 22]}, "seebeck_coefficient_by_axis_microvolt_per_K": {"a": {"300 K": [325, 166, 78, 23], "600 K": [341, 287, 143, 48], "900 K": [-59, 312, 193, 74]}, "c": {"300 K": [410, 238, 96, 29], "600 K": [317, 340, 163, 58], "900 K": [-84, 334, 214, 89]}}, "conductivity_over_relaxation_time_1e18_per_ohm_m_s": {"300 K": [0.11, 0.88, 6.2, 41], "600 K": [0.089, 0.7, 5.9, 40], "900 K": [0.35, 0.65, 5.5, 40]}, "conductivity_over_relaxation_time_by_axis_1e18_per_ohm_m_s": {"a": {"300 K": [0.15, 1.2, 7.4, 46], "600 K": [0.11, 0.88, 7.0, 46], "900 K": [0.41, 0.79, 6.4, 44]}, "c": {"300 K": [0.031, 0.32, 3.9, 30], "600 K": [0.046, 0.36, 3.7, 30], "900 K": [0.24, 0.39, 3.6, 30]}}, "undoped_seebeck_coefficient_microvolt_per_K": {"300 K": -381, "600 K": -214, "900 K": -151}, "undoped_seebeck_coefficient_with_scattering_by_density_of_states_microvolt_per_K": {"300 K": -536, "600 K": -262, "900 K": -172}, "undoped_seebeck_coefficient_by_axis_microvolt_per_K": {"a": {"300 K": -343, "600 K": -204, "900 K": -148}, "c": {"300 K": -511, "600 K": -247, "900 K": -159}}, "undoped_conductivity_over_relaxation_time_1e18_per_ohm_m_s": {"300 K": 0.0015, "600 K": 0.092, "900 K": 0.45}, "undoped_conductivity_over_relaxation_time_by_axis_1e18_per_ohm_m_s": {"a": {"300 K": 0.0017, "600 K": 0.11, "900 K": 0.52}, "c": {"300 K": 0.00099, "600 K": 0.064, "900 K": 0.31}}, "undoped_carriers_of_each_sign_per_cm3": {"300 K": 1900000000000000.0, "600 K": 1.6e+17, "900 K": 9.9e+17}, "fermi_level_below_the_valence_band_top_eV": {"300 K": [-0.03, 0.04, 0.16, 0.48], "600 K": [-0.14, -0.02, 0.14, 0.47], "900 K": [-0.25, -0.11, 0.1, 0.45]}, "conductivity_mass_in_electron_masses": {"300 K": [0.26, 0.32, 0.45, 0.69], "600 K": [0.38, 0.4, 0.48, 0.7], "900 K": [0.46, 0.47, 0.51, 0.71]}, "seebeck_mass_in_electron_masses": {"300 K": [0.29, 0.36, 0.62, 0.8], "600 K": [0.47, 0.5, 0.64, 0.85], "900 K": [0.59, 0.6, 0.68, 0.89]}, "highest_power_factor_over_relaxation_time_1e10_W_per_m_K2_s": {"300 K": 4.2, "600 K": 13, "900 K": 25}, "doping_at_that_power_factor_per_cm3": {"300 K": 1e+20, "600 K": 2e+20, "900 K": 3e+20}, "seebeck_coefficient_at_that_power_factor_microvolt_per_K": {"300 K": 83, "600 K": 112, "900 K": 123}, "with_a_coefficient_of_at_least_100_microvolt_per_K": {"highest_power_factor_over_relaxation_time_1e10_W_per_m_K2_s": {"300 K": 4.1}, "doping_at_that_power_factor_per_cm3": {"300 K": 6e+19}, "seebeck_coefficient_at_that_power_factor_microvolt_per_K": {"300 K": 101}}, "gap_of_these_bands_eV": 0.31}, "structure": {"cell": {"a": 4.605, "c": 22.666}, "sites": [["Cd", "3a", 0, 0, 0], ["In", "3a", 0, 0, 0.4961], ["Sb", "3a", 0, 0, 0.123], ["Te", "3a", 0, 0, 0.6217]], "relaxed_in": "r²SCAN+rVV10", "starting_structure": "a calculated one, made by putting other elements into a structure from the Materials Project or the Crystallography Open Database and relaxing it with the learned potential PET-OMat"}, "ground_state": {"method": "r²SCAN+rVV10", "program": "dft", "energy_above_hull_meV_per_atom": 17, "magnetic_order": "none"}, "notes_on_the_results": {"notes": ["The undoped crystal's own electrons and holes change the coefficient by 10 μV/K or more up to 10¹⁸ per cm³ at 600 K and up to 10¹⁹ at 900 K, and the second set's often at heavier doping and lower temperature too. Those values, of which some even have their sign reversed, hang on the gap, and on giving electrons and holes the same relaxation time. r²SCAN usually makes a gap too narrow. HSE06 gives these bands a gap of 0.55 eV.", "The bands have a gap of 0.31 eV, against a gap of 0.54 eV without spin–orbit coupling.", "Within 0.3 eV of their top, the valence bands have maxima at Γ (one valley).", "The highest power factor is sought among the dopings of 10¹⁷ to 10²¹ per cm³ that give the coefficient the carriers' own sign, and leave the Fermi level within 0.5 eV of the gap. At 300 K its coefficient is under 100 μV/K in size, so the carriers' own conduction of heat would leave a poor thermoelectric."]}, "run_times": {"this_property": ["r²SCAN single point, 2 runs (4 atoms): 4 s (64 k-points) and 8 s (256 k-points) on 4 vCPUs (Intel Xeon 6975P-C).", "r²SCAN single point with band energies, 2 runs (4 atoms, 196 k-points): 5 s (bands at 3 k-points) and 24 s (bands at 98 k-points) on 4 vCPUs.", "r²SCAN+SOC single point with band energies, 4 runs (4 atoms, 196 k-points): from 25 s (bands at 21 k-points) to 58 s (bands at 48 k-points) on 4 vCPUs (Intel Xeon), summing to 2.9 min.", "BoltzTraP2, band interpolation and Boltzmann transport (4 atoms, 12 bands, 149 irreducible k-points): 15 s on 4 vCPUs (AMD EPYC).", "BoltzTraP2, band interpolation and search for valleys (4 atoms, 12 bands, 149 irreducible k-points): 14 s on 4 vCPUs (AMD EPYC).", "Together these used 16 vCPU-minutes."]}}